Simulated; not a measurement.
{"formula": "Cs4La3PuTe8", "space_group": "R-3m", "property": "relaxed structure and formation energy", "method": {"name": "r²SCAN+rVV10", "program": "dft", "known_error": "On compounds of Pa to Cm in our tests, with or without rVV10, it missed over 50 measured formation enthalpies by 0.07 to 0.08 eV per atom and 147 volumes by 2.2% on average."}, "notes": ["A learned potential took the relaxation's first steps, and DFT finished it. No distortion of lower symmetry was looked for, except any that an order of spins or orbitals brings, so the crystal may be unstable against one.", "The values with spin–orbit coupling rest on a further run, with no atom moved and the spins started along c. All the others leave it out. With Pa to Cm we haven't tested the coupling's effect on the formation energy against measurement, and it can differ much between functionals and between programs.", "The hull is built from a list of measured and predicted phases of these elements, in the same method. Most of those were relaxed by a learned potential and then loosely by DFT, which in a few left the potential's cell as it was.", "In our tests the cohesive energies of Th to Cm missed by up to 1 eV per atom.", "The density takes Pu's mass number as 244.", "A label such as Cs1 counts that element's sites, in the structure's order.", "The formation energy is relative to bcc Cs, double hcp La, distorted δ-Pu (not its usual form, antiferromagnetic in r²SCAN+rVV10, unlike the real metal) and trigonal Te.", "Our list of phases has no other structure of this formula, so none was compared.", "A partly filled 5f shell has several states in r²SCAN, and a calculation can end in one that is up to 0.1 eV per atom above the lowest, with another gap and another ranking of the magnetic orders.", "The moments on plutonium are the spins alone, without the orbital moment, which opposes the spin and is usually as large or larger. The real moments on plutonium, and their order, may be quite different, or they may vanish. With five 5f electrons plutonium's real moment is about 1 μB at most, and with six it is zero, so a larger spin here doesn't mean a larger real moment.", "Plutonium has no stable isotope, so this crystal is radioactive.", "With moments on an open 5f shell, the gap in r²SCAN+rVV10 was typically one to two thirds of HSE06's in our tests, both without spin–orbit coupling, which may narrow them.", "r²SCAN+rVV10 can choose the wrong magnetic order, or give one to a crystal that really has none."], "caution": "Some of these results are doubtful; see the notes after them.", "values": {"formation_energy_eV_per_atom": -1.685, "energy_above_hull_meV_per_atom": 1, "cohesive_energy_eV_per_atom": 4.16, "band_gap_eV": 0.88, "density_g_per_cm3": 5.42, "volume_Å3_per_atom": 42.37, "magnetic_order": "ferromagnetic", "kind_of_order_is_decided_in_this_method": false, "net_moment_μB_per_formula_unit": 5.0, "formation_energy_with_spin_orbit_eV_per_atom": -1.675, "band_gap_with_spin_orbit_eV": 0.79, "dimensions_of_bonding": 3, "is_polar": false, "nearest_neighbours_Å": {"Pu–Te": 3.19, "La–Te": 3.24, "Cs–Te": 3.8}, "neighbours": {"Cs1": "6 Te at 3.85 Å [CsTe₆ octahedron, angles 77 to 103°]", "Cs2": "6 Te at 3.80 Å [CsTe₆ octahedron, angles 75 to 105°]", "La": "6 Te at 3.24 Å [LaTe₆ octahedron, angles 85 to 95°]", "Pu": "6 Te at 3.19 Å [PuTe₆ octahedron, angles 87 to 93°]", "Te1": "3 La at 3.24 Å and 3 Cs at 3.80 Å", "Te2": "1 Pu at 3.19 Å, 2 La at 3.24 Å and 3 Cs (2 at 3.80 and 1 at 3.85 Å)"}, "lowest_mixture_of_other_formulas": [{"formula": "CsLaTe2", "space_group": "R-3m", "share_of_atoms": 0.75, "formation_energy_eV_per_atom": -1.759, "structure_is_by_analogy": true}, {"formula": "CsPuTe2", "space_group": "P6_3/mmc", "share_of_atoms": 0.25, "formation_energy_eV_per_atom": -1.468, "structure_is_from": "Alexandria"}], "energy_above_that_mixture_meV_per_atom": 1}, "structure": {"cell": {"a": 9.409, "c": 26.529}, "sites": [["Cs", "3a", 0, 0, 0], ["Cs", "9e", 0.5, 0, 0], ["La", "9d", 0.5, 0, 0.5], ["Pu", "3b", 0, 0, 0.5], ["Te", "6c", 0, 0, 0.2332], ["Te", "18h", 0.1639, 0.8361, 0.5655]], "relaxed_in": "r²SCAN+rVV10", "before_relaxation": {"source": "a calculated one from the Alexandria database", "space_group": "R-3m", "cell": {"a": 9.509, "c": 26.694}, "sites": [["Cs", "3a", 0, 0, 0], ["Cs", "9e", 0.5, 0, 0], ["La", "9d", 0.5, 0, 0.5], ["Pu", "3b", 0, 0, 0.5], ["Te", "6c", 0, 0, 0.2323], ["Te", "18h", 0.1638, 0.8362, 0.5643]]}}, "notes_on_the_results": {"notes": ["Through its 6 Te, La shares edges with 4 La and 2 Pu. Through its 6 Te, Pu shares edges with 6 La. That count leaves out Cs.", "The magnetic order is undecided, since the lowest states are too close to rank with confidence.", "Whether the band gap is direct is left open, since the calculated cell is nearly 4 copies of a smaller one, whose bands it folds together."]}, "run_times": {"relaxation_and_ground_state": ["The learned potential PET-OMat, first guess at the structure, which DFT may not use (16 atoms): 13 s on 4 vCPUs (AMD EPYC).", "r²SCAN+rVV10 single point, 2 runs (16 atoms, spin-polarised): 2.7 min (3×3×3 k-mesh, light settings) and 3.6 min (16 k-points) on 4 vCPUs (Intel Xeon).", "r²SCAN+rVV10 single point, 19 runs (spin-polarised): from 58 s (16 atoms, 3×3×3 k-mesh, light settings) to 8.4 min (32 atoms, 32 k-points) on 16 vCPUs (Intel Xeon), summing to 47 min.", "r²SCAN+rVV10 single point (32 atoms, 32 k-points, spin-polarised): 54 min on 32 vCPUs (Intel Xeon).", "r²SCAN+rVV10 relaxation, 6 runs (spin-polarised): from 3.1 min (16 atoms, 7×7×7 k-mesh, 2 steps) to 15 min (32 atoms, 15 k-points, 5 steps) on 16 vCPUs, summing to 57 min.", "r²SCAN+rVV10 single point, with its SCF unconverged (32 atoms, 32 k-points, spin-polarised): 53 min on 16 vCPUs (Intel Xeon).", "r²SCAN+rVV10 single point with band energies, 3 runs (16 atoms, spin-polarised): from 2.2 min (3×3×3 k-mesh, bands at 16 k-points) to 4.4 min (60 k-points, bands at 76 k-points) on 16 vCPUs (Intel Xeon), summing to 11 min.", "r²SCAN+rVV10+SOC single point with band energies (16 atoms, 3×3×3 k-mesh, bands at 16 k-points): 16 min on 16 vCPUs (Intel Xeon).", "Together these used 78 vCPU-hours."]}}